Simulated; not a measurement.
{"step": "CH3CO* → CH3C* + O*", "face": "Mo(321)", "about": "Part of a network of reactions for the thermal atomic layer deposition of Mo on itself. The slab was cut from the crystal at rev-vdW-DF2's lattice (a = 3.149 Å), and is 8.2 Å thick, with its lowest 45% of atoms held. It has narrow (110) terraces, between close-packed steps. In rev-vdW-DF2's tests of this slab with Cl, CO and an adatom, a finer k-mesh than the energies' moved an energy of adsorption by up to 0.02 eV (0.9%), a wider cell (where the site was the same) by 0.010 eV (0.5%), and more held layers by 0.007 eV (0.4%), where the percentages are of those energies' mean size.", "method": "Plane-wave PAW DFT in our DFT code. rev-vdW-DF2 made the structures and vibrations, from starts that learned potentials proposed, and r²SCAN+rVV10, optB88-vdW and RPBE are single points on those structures. optB88-vdW is close kin to rev-vdW-DF2, so their agreement shows little, and RPBE has no dispersion, so it binds large fragments too weakly. A star marks what is adsorbed. Each fragment is alone in its cell on a clean face, where a film that grows is crowded and rough. Energies are electronic, with no zero-point energy unless they say so. The slab is Mo66, with its lowest 30 atoms held, in a cell of 1.11 nm² by 25 Å, with a dipole correction. Its k-mesh is 2×2 shifted for structures and 3×3 for energies, which are extrapolated from a Gaussian smearing of 0.2 eV. Each energy had a search for lower electronic states. rev-vdW-DF2's also tested for a magnet, and the other methods have spin only where it found one. Wavenumbers are with the slab held still, so by the reduced mass the stretch of a bond to one of its atoms is too low, by up to about half where that atom is much the lighter. Reactants and products are each at their lowest found, and apart, from runs that aren't among those timed here. Atoms count as bonded within 1.22 times the sum of their covalent radii plus 0.1 Å, and hollows of different stacking aren't told apart.", "search": "The learned potential PET-MAD began 18 scans and 40 guesses with the bonds half made, and refined the lowest, which it also tried at 24 other places. Another learned potential climbed from 32 copies of the lowest tops. DFT tried 3 of the lowest paths, and a lower one may exist. Moves between sites and conformers are taken to be faster than the step. One calculator jumped between all these structures, which is the likely cause of any warning on its trajectory's energy.", "known_errors": ["Against 15 barriers of small molecules on Ru, Rh, Ir and NiAl, derived from measurements (three are those of functionals that match molecular beams, one of them RPBE), the mean absolute error was 0.41 eV (46% of the mean size) in rev-vdW-DF2, 0.50 (55%) in r²SCAN+rVV10, 0.35 (39%) in optB88-vdW and 0.16 (18%) in RPBE. On average rev-vdW-DF2 put the 7 from the gas 0.56 eV (77%) too low, the 5 splittings on the surface 0.29 eV (31%) too low and the 3 recombinations 0.28 eV (22%) too high. In rev-vdW-DF2, 29 differences between them of over 0.2 eV (0.87 on average) were 58% off, and 86% had the right sign. So rev-vdW-DF2 missed our pass mark (0.2 eV and 25%, with differences under 50% off and 85% right in sign). RPBE met it. Trends between faces are barely tested. No measured case had a halogen, a precursor or a large ligand, or was on Mo or a silicide.", "A random 162 steps were searched again on PET-MAD alone, about three times as hard and from another seed. In rev-vdW-DF2 its top was over 0.1 eV lower (about 14% of a typical barrier) in 24, and that much higher in 11. Only 10 of the lower ones were converged saddles that lead to the products, and those were at most 0.5 eV lower.", "As a test of the program alone, VASP made r²SCAN+rVV10 single points on the same structures for 1099 steps of smaller fragments without spin. Its barriers differed from our DFT code's by a mean 0.004 eV (0.6% of their mean size), and by at most 0.03."], "outcome": "The top is a saddle that was converged on DFT's forces, with a negative curvature along its mode. DFT relaxations from its two sides gave the structures before and after it. Those could stop at 0.05 eV/Å, so either may be a shelf and no true minimum.", "top_above_the_reactants_eV": {"rev-vdW-DF2": 0.24, "r²SCAN+rVV10": 0.29, "optB88-vdW": 0.22, "RPBE": 0.29, "range": "0.07 eV, 27% of their mean size (0.07 eV without RPBE)"}, "reaction_energy_eV": {"rev-vdW-DF2": -1.53, "r²SCAN+rVV10": -1.63, "optB88-vdW": -1.47, "RPBE": -1.25, "range": "0.38 eV, 26% of their mean size (0.16 eV without RPBE)", "signs": "agree"}, "rates": {"about": "By transition-state theory, at kT/h over the highest in free energy of the top and the two sides, with no tunnelling, diffusion or count of equivalent paths. Where two fragments meet, a constant is per site, and is to be multiplied by both coverages. The adsorbate's atoms vibrate harmonically on a rigid slab, with imaginary modes and those under 50 cm⁻¹ raised to that, which understates the entropy of what is loosely bound.", "°C": [200, 300, 400], "forward": {"rev-vdW-DF2_zero_point_change_to_the_top_eV": -0.05, "rev-vdW-DF2_prefactor_over_the_top_at_300_°C_per_s": "4.7e+12", "log10_rate_constant_per_s": {"rev-vdW-DF2": [10.6, 11.0, 11.3], "r²SCAN+rVV10": [10.0, 10.5, 10.9], "optB88-vdW": [10.8, 11.2, 11.4], "RPBE": [10.0, 10.5, 10.9], "range": [0.8, 0.7, 0.5], "range_without_RPBE": [0.8, 0.7, 0.5]}}, "backward": {"rev-vdW-DF2_zero_point_change_to_the_top_eV": 0.01, "rev-vdW-DF2_prefactor_over_the_top_at_300_°C_per_s": "2.2e+13", "log10_rate_constant_per_s": {"rev-vdW-DF2": [-5.6, -2.3, 0.1], "r²SCAN+rVV10": [-7.3, -3.7, -1.1], "optB88-vdW": [-4.8, -1.6, 0.7], "RPBE": [-3.3, -0.3, 1.7], "range": [4.0, 3.4, 2.8], "range_without_RPBE": [2.5, 2.1, 1.8]}}}, "in_rev-vdW-DF2": {"apart": {"CH3CO*": "C to 3 Mo; O to 2 Mo", "CH3C*": "C to 4 Mo; C to 1 Mo; H to 1 Mo", "O*": "O to 3 Mo"}, "along_the_path": {"before": {"eV_against_the_top_on_the_structures_mesh": -0.23, "parting_C5–O6_Å": 1.44, "bonded": "C to 3 Mo; O to 2 Mo"}, "top": {"eV_against_the_top_on_the_structures_mesh": 0.0, "parting_C5–O6_Å": 1.81, "bonded": "C to 3 Mo; O to 2 Mo"}, "after": {"eV_against_the_top_on_the_structures_mesh": -1.14, "parting_C5–O6_Å": 2.9, "bonded": "C to 3 Mo; O to 2 Mo"}}, "at_the_top": {"bonds_to_the_slab_Å": {"C5–Mo(s)": [2.12, 2.22, 2.4], "O6–Mo(s)": [1.98, 2.05]}, "own_bonds_Å": {"C1–H2": 1.1, "C1–H3": 1.1, "C1–H4": 1.1, "C1–C5": 1.5}, "bader_charge_e": -1.36, "bader_charges_e": {"C1": 0.05, "H2": 0.02, "H3": 0.01, "H4": 0.02, "C5": -0.51, "O6": -0.95}, "work_function_eV": {"clean": 4.45, "with_it": 4.44}, "d_band_centre_of_the_bonded_atoms_when_clean_eV": -0.18, "largest_move_of_a_slab_atom_Å": 0.15, "wavenumbers_cm-1": "454i 112 125 165 230 345 350 425 548 946 979 1076 1330 1398 1413 2914 2974 2990", "structure_Å": "C1 0.00 0.00 2.33; H2 -0.76 0.62 2.83; H3 -0.40 -1.02 2.22; H4 0.89 -0.05 2.97; C5 0.33 0.53 0.96; O6 1.04 2.13 1.43; Mo(s) -0.86 1.04 -0.72; Mo(s) 1.26 -0.72 -0.62; Mo(s) 2.33 1.51 0.07; Mo(s) 0.19 3.43 0.09"}}, "run_times": ["a search for a fragment's poses with the learned potential PET-MAD (72 atoms): 289 s on 16 vCPUs (AMD EPYC).", "a search for a step's saddles with the learned potential PET-MAD (72 atoms): 234 s on 16 vCPUs (AMD EPYC).", "rev-vdW-DF2 search for a saddle and its ends in our DFT code, with the learned potential PET-MAD choosing the steps (72 atoms): 1,423 s on 16 vCPUs (Intel Xeon).", "rev-vdW-DF2 relaxation of a slab in our DFT code (66 atoms): 29 s on 16 vCPUs (AMD EPYC).", "rev-vdW-DF2 single point on a slab in our DFT code, with a search for lower electronic states, 3 runs (66 to 72 atoms): 16 to 311 s each on 16 vCPUs (AMD EPYC).", "r²SCAN+rVV10 single point on a slab in our DFT code, with a search for lower electronic states, 2 runs (66 to 72 atoms): 117 to 183 s each on 16 vCPUs (AMD EPYC).", "optB88-vdW single point on a slab in our DFT code, with a search for lower electronic states, 2 runs (66 to 72 atoms): 36 to 61 s each on 16 vCPUs (AMD EPYC).", "RPBE single point on a slab in our DFT code, with a search for lower electronic states, 2 runs (66 to 72 atoms): 34 to 51 s each on 16 vCPUs (AMD EPYC).", "searches for saddles and their ends with a learned potential, and not DFT (72 atoms): 18 s on one shared H100.", "rev-vdW-DF2 force constants of an adsorbate by finite differences in our DFT code (72 atoms): 761 s on 16 vCPUs (Intel Xeon)."]}